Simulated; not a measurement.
{"material": "amorphous Ga₄₃Sn₂₆In₂₅W₆ oxide", "nominal_atomic_percent": {"Ga": 15.81, "In": 9.19, "O": 63.24, "Sn": 9.56, "W": 2.21}, "how_its_cells_were_made": "The learned potential PET-MAD-S 1.6 cooled 6 melts of about 102 atoms (starting temperature 3600 to 3800 K) at 79 to 83 K/ps, with its pressure corrected to DFT's, to 45% of their starting temperature, and then to 300 K in a few ps. VASP, in r²SCAN+rVV10 without spin, then relaxed each glass's atoms and volume at 0 K. Springs kept the hot anions from pairing. So fast a quench leaves more disorder than a real glass has, and the composition may really crystallise or unmix.", "cell": "Number 6 of 6. One cell's values scatter about the glass's.", "atoms_in_the_cell": {"Ga": 15, "In": 9, "O": 63, "Sn": 9, "W": 3}, "structure": {"method": "A learned potential's quench, last relaxed in r²SCAN+rVV10 by our DFT code.", "cubic_cell_side_angstrom": 10.735, "positions_angstrom": {"Ga": [[5.41, 10.05, 3.25], [10.34, 7.96, 7.13], [8.62, 9.74, 5.12], [5.57, 1.17, 5.49], [8.03, 8.77, 9.82], [4.89, 1.71, 1.06], [2.75, 7.79, 8.03], [8.14, 6.55, 8.07], [0.72, 10.54, 5.99], [4.54, 7.48, 2.0], [0.53, 4.52, 0.11], [9.47, 6.75, 4.8], [7.5, 3.73, 5.43], [1.88, 2.31, 1.56], [5.77, 4.86, 1.99]], "In": [[9.45, 3.43, 8.13], [7.78, 1.23, 3.17], [2.9, 2.04, 4.44], [10.61, 2.43, 4.88], [0.46, 10.28, 2.66], [6.99, 4.07, 10.18], [3.35, 10.26, 10.54], [0.37, 10.0, 9.51], [1.91, 5.16, 3.22]], "O": [[5.38, 4.87, 8.82], [1.75, 3.18, 10.57], [9.49, 6.71, 2.8], [6.96, 7.16, 9.55], [9.46, 6.26, 6.67], [10.44, 1.72, 8.84], [5.39, 0.19, 7.06], [0.28, 9.66, 7.48], [9.28, 7.96, 8.67], [2.69, 7.04, 4.74], [6.81, 7.1, 6.87], [6.86, 10.51, 4.46], [6.66, 2.37, 4.55], [5.24, 6.16, 0.82], [5.51, 3.41, 0.87], [2.05, 0.52, 9.31], [7.8, 2.16, 9.44], [3.02, 3.4, 2.67], [7.77, 7.83, 4.39], [3.41, 5.1, 6.71], [5.09, 8.3, 5.33], [0.34, 5.75, 4.64], [9.68, 3.51, 10.54], [8.17, 1.66, 1.18], [5.91, 0.74, 2.19], [3.05, 6.4, 9.45], [1.63, 3.72, 4.98], [4.94, 0.96, 10.09], [0.17, 1.23, 0.92], [10.07, 8.47, 5.31], [4.2, 0.29, 4.5], [4.02, 8.37, 0.33], [1.2, 9.29, 0.97], [8.83, 8.37, 0.62], [5.24, 5.98, 3.37], [1.97, 8.71, 9.42], [3.2, 1.0, 1.34], [7.92, 9.73, 6.79], [9.19, 10.59, 10.06], [9.17, 2.87, 3.4], [1.27, 6.99, 7.24], [6.02, 4.76, 6.01], [0.77, 4.02, 7.86], [6.18, 8.55, 2.28], [8.18, 4.86, 8.73], [3.53, 2.93, 8.32], [2.73, 6.61, 1.96], [6.18, 2.68, 7.54], [1.18, 1.49, 3.26], [4.6, 8.11, 8.18], [9.08, 9.96, 3.02], [1.6, 9.74, 4.45], [9.07, 3.17, 6.17], [6.67, 9.79, 9.09], [0.43, 6.26, 10.58], [7.59, 4.82, 1.43], [3.84, 8.94, 3.07], [1.48, 1.47, 6.4], [4.33, 2.66, 5.82], [7.99, 5.2, 4.36], [0.34, 4.36, 2.01], [2.9, 9.14, 6.59], [9.92, 0.46, 5.13]], "Sn": [[9.17, 4.72, 2.63], [1.66, 2.26, 8.5], [8.16, 8.22, 2.39], [6.3, 6.54, 5.0], [6.12, 9.0, 7.14], [1.97, 7.4, 0.26], [1.34, 5.23, 6.35], [6.33, 0.99, 8.68], [5.01, 6.79, 9.67]], "W": [[3.17, 8.7, 4.86], [4.68, 3.89, 7.3], [9.43, 1.6, 10.69]]}}, "density": {"method": "The volume that VASP's r²SCAN+rVV10 gave after the learned potential's quench.", "known_error": "It was 4% from the measured density (root mean square) in 45 oxide glasses and dense films.", "g_per_cm3": 6.32}, "thermal_conductivity": {"method": "Calculated by the harmonic theory of Allen and Feldman, in r²SCAN+rVV10 without spin, by our plane-wave PAW DFT code. That relaxed the cell's atoms again at its volume, to 0.003 eV/Å, and found its force constants by perturbation theory, at 500 eV and Γ. They were interpolated to 4×4×4 wavevectors, with the long-ranged forces of the Born charges. A mode's diffusivity sums its couplings to the others by the heat flux, and we gave that sum's delta function a Gaussian's standard deviation of 1.1 meV, which is four spacings of the lower half of the modes. The modes have Bose–Einstein statistics, and the structure is frozen at every temperature. Anharmonicity, the long free paths of sound waves, any electrons' heat and a film's interfaces are left out.", "known_error": "It usually reads low, and it failed its check on films. For about 55 bulk oxide glasses at room temperature, it gave a median 0.8 of the measured value, and 0.65 to 1.1 for eight in ten. About a quarter of those were measured as diffusivities, which we multiplied by our own heat capacities. For 19 oxide and nitride films the median was 0.8 too, but that range was 0.5 to 1.6, and it predicted the changes between one laboratory's films no better than assuming none. In–Zn and In–Ga–Zn oxides read 0.45 to 0.75, and no oxide of Hf or Zr could be checked. Other temperatures are nearly unchecked, and the cold values can be much lower still, as Si₃N₄'s was at 100 K.", "at_300_k_w_per_m_k": 0.776, "along_x_y_and_z_at_300_k_w_per_m_k": [0.788, 0.783, 0.757], "by_temperature_w_per_m_k": {"100 K": 0.417, "150 K": 0.559, "200 K": 0.657, "250 K": 0.727, "300 K": 0.776, "400 K": 0.838, "500 K": 0.872, "600 K": 0.892}}, "dielectric_response": {"method": "Perturbation theory in r²SCAN+rVV10 by our DFT code, on a shifted 2×2×2 mesh, with the ions' part from the harmonic modes at Γ. One soft mode can dominate that part in a cell.", "known_error": "These weren't themselves checked against measurements. In 356 oxide cells both constants were a median 2% above those of a method in VASP, whose static constant erred by about 25% against measured oxides. That one was 1.6 to 1.8 times too high for five of nine films with much La or Zr, and only 0.4 to 0.6 of the four highest measured constants, those of Nb₂O₅, SrTa₂O₆, LaLuO₃ and a bismuth borate.", "electronic_dielectric_constant": 4.18, "static_dielectric_constant": 17.4, "mean_born_charges_e": {"Ga": 3.1, "In": 3.42, "O": -2.13, "Sn": 4.14, "W": 6.48}}, "run_times": ["r²SCAN+rVV10 relaxation, perturbation theory with a field and Allen–Feldman sums in our DFT code (99 atoms): 582 s on 16 vCPUs (AMD EPYC)."]}